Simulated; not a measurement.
{"formula": "Ti2RhAu", "space_group": "P4/mmm", "property": "relaxed structure and formation energy", "method": {"name": "r²SCAN", "program": "our DFT code", "known_error": "On alloys and other crystals with few anions or none in our tests, it missed measured formation enthalpies by 0.05 eV per atom and volumes by 1.5% on average. Its competing phases and elements may have used any of our builds. Put on one zero, their energies agreed within 0.13 meV per atom in nine of ten, but about one magnetic run in fifty ended in another state."}, "notes": ["A learned potential took the relaxation's first steps, and DFT finished it. No distortion of lower symmetry was looked for, except any that an order of spins or orbitals brings, so the crystal may be unstable against one.", "The values with spin–orbit coupling rest on a further run, with no atom moved and the spins started along c. All the others leave it out. In our tests on six compounds, our DFT code and VASP differed by 0.01 eV per atom on average in the coupling's effect on the formation energy.", "The hull is built from a list of measured and predicted phases of these elements, in the same method. Most of those were relaxed by a learned potential and then loosely by DFT, which in a few left the potential's cell as it was.", "In our tests the cohesive energies of 22 transition metals missed by 0.4 eV per atom on average, and a compound carries its elements' errors in proportion.", "The states at the Fermi level are averaged over about 0.1 eV.", "The formation energy is relative to ω-Ti (lower in r²SCAN than its usual form), fcc Rh and fcc Au.", "Our list of phases has no other structure of this formula, so none was compared.", "r²SCAN can give a metal moments that are too large, or that the real one lacks, and can choose the wrong order."], "values": {"formation_energy_eV_per_atom": -0.598, "energy_above_hull_meV_per_atom": 48, "cohesive_energy_eV_per_atom": 5.16, "band_gap_eV": 0.0, "states_at_fermi_level_per_eV_per_atom": 0.75, "unenhanced_sommerfeld_coefficient_mJ_per_K2_per_mol_of_atoms": 1.78, "density_g_per_cm3": 10.37, "volume_Å3_per_atom": 15.84, "magnetic_order": "antiferromagnetic", "kind_of_order_is_decided_in_this_method": true, "net_moment_μB_per_formula_unit": 0.0, "formation_energy_with_spin_orbit_eV_per_atom": -0.615, "band_gap_with_spin_orbit_eV": 0.0, "states_at_fermi_level_with_spin_orbit_per_eV_per_atom": 0.79, "dimensions_of_bonding": 3, "is_polar": false, "nearest_neighbours_Å": {"Ti–Rh": 2.68, "Ti–Au": 2.87}, "neighbours": {"Ti": "4 Rh at 2.68 Å, 4 Au at 2.87 Å and 5 Ti (4 at 2.93 and 1 at 3.40 Å)", "Rh": "8 Ti at 2.68 Å and 4 Rh at 2.93 Å [cuboctahedron]", "Au": "8 Ti at 2.87 Å and 4 Au at 2.93 Å [cuboctahedron]"}, "shortest_distances_of_other_pairs_Å": {"Rh–Au": 3.68}, "lowest_mixture_of_other_formulas": [{"formula": "TiAu", "space_group": "Pmma", "share_of_atoms": 0.5, "formation_energy_eV_per_atom": -0.478, "structure_is_from": "the Materials Project"}, {"formula": "TiRh", "space_group": "Cmcm", "share_of_atoms": 0.5, "formation_energy_eV_per_atom": -0.814, "structure_is_by_analogy": true}], "energy_above_that_mixture_meV_per_atom": 48}, "structure": {"cell": {"a": 2.934, "c": 7.358}, "sites": [["Ti", "2g", 0, 0, 0.2313], ["Rh", "1c", 0.5, 0.5, 0], ["Au", "1d", 0.5, 0.5, 0.5]], "relaxed_in": "r²SCAN", "before_relaxation": {"source": "a calculated one from the Alexandria database", "space_group": "P4/mmm", "cell": {"a": 2.969, "c": 7.289}, "sites": [["Ti", "2g", 0, 0, 0.2313], ["Rh", "1c", 0.5, 0.5, 0], ["Au", "1d", 0.5, 0.5, 0.5]]}}, "run_times": {"relaxation_and_ground_state": ["The learned potential PET-MAD, first guess at the structure, which DFT may not use (4 atoms): 10 s on 4 vCPUs (Intel Xeon).", "Our DFT code, r²SCAN single point, 11 runs: from 5 s (4 atoms, 486 k-points, light settings) to 28 s (8 atoms, 288 k-points, spin-polarised, light settings) on 4 vCPUs (AMD EPYC), summing to 2.4 min.", "Our DFT code, r²SCAN single point, 2 runs (8 atoms, spin-polarised): 15 s (1,734 k-points) and 15 s (720 k-points) on 16 vCPUs (AMD EPYC).", "Our DFT code, r²SCAN relaxation (4 atoms, 588 k-points, spin-polarised, 7 steps): 21 s on 4 vCPUs (AMD EPYC).", "Our DFT code, r²SCAN relaxation, 7 runs (spin-polarised): from 11 s (8 atoms, 324 k-points, 5 steps) to 30 s (8 atoms, 1,734 k-points, 4 steps) on 16 vCPUs (AMD EPYC), summing to 2.3 min.", "Our DFT code, r²SCAN single point, 4 runs (8 atoms, spin-polarised, light settings): from 18 s (243 k-points) to 26 s (288 k-points) on 4 vCPUs (AMD EPYC), summing to 86 s.", "Our DFT code, r²SCAN single point with band energies (8 atoms, 1,734 k-points, bands at 175 k-points, spin-polarised): 25 s on 16 vCPUs (AMD EPYC).", "Our DFT code, r²SCAN single point with density of states (8 atoms, 162 k-points, 1,296-point k-mesh for the density of states, spin-polarised): 13 s on 16 vCPUs (AMD EPYC).", "Our DFT code, r²SCAN+SOC single point with density of states (8 atoms, 162 k-points, 1,296-point k-mesh for the density of states): 26 s on 16 vCPUs (AMD EPYC).", "Together these used 80 vCPU-minutes."]}}